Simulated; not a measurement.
{"material": "amorphous SiO₂/largely crystalline HfO₂ with an oxide layer of 50% Ba and 50% Y", "family": "dipole layers between amorphous silica and largely crystalline hafnia", "design": {"dopant": "Y", "codopant": "Ba", "share": 50}, "added_cations_1e14_per_cm2": {"Ba": 3.63, "Y": 3.63}, "method": "Learned potentials made this structure. NEP89 quenched the two films, and PET-MAD relaxed them, and then, with every mass set to 25 u, melted the middle of the stack at 5000 K, held it at 3200 K for 4.5 ps, cooled it to 1400 K in 9 ps and then to 100 K, and relaxed it. r²SCAN at 500 eV (PAW, Γ point, dipole correction) then relaxed it for up to 12 steps, towards 0.12 eV/Å. Atoms tagged 0 stayed where the potentials put them, and those tagged 2 moved as one body. The undoped stacks' and crystalline oxides' values were calculated beforehand in the DFT code, with the same PAW files. A threshold shift is the vacuum step of a blank, which is the same stack with a layer of HfO₂, less this stack's.", "check_against_measurements": "This method missed its check: for six elements, differences between mean shifts were 0.32 V off, where 0.25 was allowed and predicting no change gives 0.44. That supports a large change's direction, and not its size. The other quantities are unchecked. No measured shift was compared for Ba. Measured with Y alone, in other stacks: −0.14 V for 0.1 nm of its oxide, and −0.22 V for 0.7 nm (Zheng et al., IEEE Transactions on Electron Devices, 2022).", "limits": "There is no silicon channel, gate metal or fixed charge, and the layer was put at the interface by hand. The potentials have no explicit long-range electrostatics. PET-MAD's energies favour large dipoles more than r²SCAN's do, so it probably exaggerates differences between layers. The slab's free faces can set its gap. The melt's height is fixed by an assumed volume for each oxide, which the added thickness mostly repeats.", "note": "This is one small glass. Its step scatters from glass to glass by 0.6 to 1.2 V, depending on the layer, so only the mean of many is a prediction. A state's shares are as the DFT code divides it among the atoms, and another division would give other shares.", "zero_of_the_shifts": "The blank only adds HfO₂ to HfO₂, which should shift nothing, yet its vacuum step lies 0.26 ± 0.05 V from that of the stack with no layer, for an unknown cause. So the zero of these shifts is unsure by about that much, and those from the blank were mostly more negative than the measured ones.", "threshold_shift_of_all_cells_V": {"mean": -1.091, "standard_error": 0.063, "cells": 128, "mean_from_the_stack_with_no_layer": -0.827}, "r2SCAN": {"vacuum_step_hafnia_less_silica_eV": -0.367, "slab_gap_eV": 4.07, "highest_filled_state_shares": {"O": 0.95, "Si": 0.0, "Hf": 0.04, "Ba": 0.0, "Y": 0.0}, "lowest_empty_state_shares": {"O": 0.55, "Si": 0.05, "Hf": 0.08, "Ba": 0.31, "Y": 0.02}, "threshold_shift_V": -1.028, "largest_force_left_eV_per_angstrom": 0.193, "dopants": {"Ba": {"effective_coordination_number": 4.66, "oxygen_bond_angstrom": 2.661, "share_of_its_oxygens_on_Si": 0.69, "share_of_its_oxygens_on_Hf": 0.5}, "Y": {"effective_coordination_number": 5.49, "oxygen_bond_angstrom": 2.245, "share_of_its_oxygens_on_Si": 0.5, "share_of_its_oxygens_on_Hf": 0.5}}, "Si_O_Si_bridges": 41, "oxygens_on_one_Si": 14, "O_O_bonds": 0}, "structure_from_the_learned_potentials": {"cell_angstrom": [10.5, 10.5, 29.0], "elements": "O O Si O Si O O O O O Si Si O O O O O O O Si O O Si O O O O O Si O O O O Si O Si O Si O O Si O O O Si O O O Si O Si Si Si Si Si O O O O O O O O O Si Si Si Si O Si O Si O O O Hf O O O O O O O Hf Hf O O O O O Hf Hf O O O O O O Hf Hf O O Hf O Hf O O Hf Hf O Hf Hf O O Hf O Hf O O Hf O O O O O O Hf O Hf O O Hf O O O Hf O Hf Hf O O Hf Hf O O Ba O Ba O Ba O Ba Y O Y O O O O O Y Y", "tags": "111011001000011111000100110010101011101010011011010000000011000001111111212212121112222111212211112111111221122112221222212122221122111211222112111111111111111111", "positions_angstrom": [[0.544, 5.669, 11.986], [10.31, 3.998, 9.259], [2.033, 0.612, 9.246], [2.556, 7.418, 8.471], [0.488, 4.388, 13.067], [4.379, 0.485, 12.675], [2.048, 0.667, 7.644], [3.734, 3.728, 5.71], [1.397, 9.632, 9.562], [0.396, 8.59, 7.426], [4.088, 7.032, 8.12], [5.14, 9.681, 6.591], [4.251, 5.845, 7.033], [2.76, 1.575, 14.521], [1.761, 4.159, 13.998], [9.688, 4.581, 14.064], [0.525, 7.236, 9.93], [0.267, 5.551, 16.382], [7.866, 5.01, 7.321], [4.957, 4.532, 6.394], [5.914, 10.472, 7.793], [1.043, 1.733, 9.873], [1.022, 4.642, 8.284], [4.654, 8.32, 7.33], [8.312, 10.483, 8.93], [6.605, 1.641, 10.254], [7.579, 8.41, 7.622], [7.849, 2.363, 8.06], [4.213, 0.942, 14.173], [9.134, 9.117, 5.549], [0.22, 3.201, 11.951], [1.551, 3.405, 7.372], [7.032, 4.174, 9.8], [1.189, 8.236, 8.774], [6.551, 8.971, 10.023], [9.431, 5.566, 15.448], [3.787, 8.683, 10.788], [7.139, 3.821, 8.14], [2.884, 6.428, 11.437], [9.204, 5.132, 5.178], [1.468, 6.123, 10.719], [6.347, 9.361, 5.516], [3.873, 10.435, 5.918], [1.964, 5.108, 9.515], [8.036, 1.47, 9.387], [7.524, 7.031, 5.435], [5.088, 3.413, 11.726], [3.49, 0.947, 9.717], [2.306, 0.413, 6.06], [7.318, 3.164, 12.419], [7.704, 5.474, 5.772], [7.001, 9.549, 8.616], [0.225, 5.644, 5.566], [2.143, 3.384, 5.83], [7.676, 8.526, 5.996], [5.615, 3.677, 7.611], [6.231, 4.824, 5.366], [2.024, 1.841, 5.327], [4.823, 6.603, 9.492], [9.059, 2.047, 10.452], [0.423, 7.21, 5.11], [0.58, 5.734, 7.159], [1.295, 9.807, 5.394], [1.266, 4.502, 5.001], [0.193, 8.676, 5.834], [4.281, 7.206, 10.957], [6.513, 3.124, 10.972], [10.493, 2.798, 10.393], [5.402, 6.847, 12.04], [9.206, 8.444, 15.723], [10.205, 8.184, 17.0], [5.848, 3.388, 13.242], [9.194, 6.958, 22.164], [4.043, 2.009, 16.689], [7.445, 9.711, 23.938], [5.697, 8.422, 23.558], [3.921, 0.303, 20.33], [2.199, 4.438, 21.974], [2.199, 2.941, 18.209], [3.948, 2.028, 23.997], [9.648, 9.797, 14.989], [7.158, 1.455, 16.592], [2.297, 5.615, 18.341], [9.201, 3.18, 23.562], [0.446, 0.594, 22.464], [5.702, 4.43, 21.978], [0.45, 2.028, 23.991], [3.694, 4.521, 15.974], [7.563, 8.416, 19.516], [7.443, 0.343, 20.34], [9.195, 8.423, 23.557], [9.227, 9.523, 19.878], [3.942, 9.712, 23.932], [7.446, 7.271, 23.985], [2.192, 0.37, 18.379], [7.501, 3.114, 20.15], [4.005, 5.634, 20.318], [2.362, 8.116, 18.085], [7.446, 5.839, 22.458], [7.533, 1.677, 18.673], [5.42, 8.189, 17.992], [3.951, 8.283, 20.124], [5.72, 9.379, 19.862], [0.444, 3.11, 20.045], [2.167, 9.432, 19.805], [3.944, 7.273, 23.984], [3.946, 4.468, 23.93], [2.173, 4.263, 19.86], [0.402, 1.724, 18.56], [0.442, 9.714, 23.929], [3.945, 5.842, 22.458], [2.4, 3.002, 15.973], [7.335, 5.611, 20.286], [7.45, 2.026, 23.999], [3.947, 0.594, 22.47], [0.448, 4.469, 23.926], [3.933, 6.875, 18.66], [5.7, 9.681, 21.98], [2.197, 6.961, 22.16], [5.701, 3.177, 23.565], [2.199, 1.709, 22.176], [9.232, 0.348, 18.368], [5.696, 6.955, 22.168], [0.54, 5.613, 20.287], [2.194, 9.684, 21.974], [9.199, 4.434, 21.975], [2.199, 3.18, 23.56], [5.7, 1.705, 22.183], [3.924, 1.68, 18.718], [3.92, 3.114, 20.124], [9.197, 1.709, 22.178], [7.448, 0.592, 22.471], [9.24, 5.901, 18.555], [0.475, 0.343, 20.315], [5.522, 5.457, 18.114], [2.195, 8.425, 23.554], [4.504, 10.164, 15.142], [5.753, 4.282, 19.898], [0.446, 5.844, 22.452], [7.451, 4.467, 23.933], [9.19, 9.684, 21.978], [9.188, 4.349, 19.845], [0.556, 6.723, 18.209], [0.447, 7.273, 23.98], [9.166, 2.912, 18.268], [9.099, 1.843, 15.042], [5.651, 0.314, 18.465], [3.644, 6.045, 14.051], [7.67, 8.436, 16.309], [7.634, 6.78, 11.1], [5.434, 2.168, 14.255], [1.712, 9.884, 16.008], [7.34, 6.766, 17.942], [9.317, 7.087, 14.767], [4.908, 10.432, 10.788], [0.69, 1.854, 16.465], [5.769, 2.849, 18.417], [0.346, 8.317, 19.685], [8.019, 5.155, 16.149], [5.815, 4.665, 14.152], [5.642, 3.664, 16.355], [6.111, 9.969, 16.527]]}, "structure_after_r2SCAN": {"cell_angstrom": [10.5, 10.5, 29.0], "elements": "O O Si O Si O O O O O Si Si O O O O O O O Si O O Si O O O O O Si O O O O Si O Si O Si O O Si O O O Si O O O Si O Si Si Si Si Si O O O O O O O O O Si Si Si Si O Si O Si O O O Hf O O O O O O O Hf Hf O O O O O Hf Hf O O O O O O Hf Hf O O Hf O Hf O O Hf Hf O Hf Hf O O Hf O Hf O O Hf O O O O O O Hf O Hf O O Hf O O O Hf O Hf Hf O O Hf Hf O O Ba O Ba O Ba O Ba Y O Y O O O O O Y Y", "tags": "111011001000011111000100110010101011101010011011010000000011000001111111212212121112222111212211112111111221122112221222212122221122111211222112111111111111111111", "positions_angstrom": [[0.573, 5.726, 11.913], [10.316, 4.007, 9.255], [2.014, 0.62, 9.248], [2.556, 7.418, 8.471], [0.534, 4.48, 12.978], [4.869, 0.72, 12.628], [2.048, 0.667, 7.644], [3.734, 3.728, 5.71], [1.398, 9.636, 9.557], [0.396, 8.59, 7.426], [4.088, 7.032, 8.12], [5.14, 9.681, 6.591], [4.251, 5.845, 7.033], [2.918, 1.783, 14.275], [1.81, 4.305, 13.904], [9.721, 4.751, 13.956], [0.541, 7.239, 9.905], [0.388, 5.805, 16.192], [7.866, 5.01, 7.321], [4.957, 4.532, 6.394], [5.914, 10.472, 7.793], [0.994, 1.719, 9.865], [1.022, 4.642, 8.284], [4.654, 8.32, 7.33], [8.305, 10.5, 8.934], [6.59, 1.704, 10.243], [7.579, 8.41, 7.622], [7.849, 2.363, 8.06], [4.409, 1.189, 14.059], [9.134, 9.117, 5.549], [0.222, 3.238, 11.944], [1.551, 3.405, 7.372], [7.052, 4.222, 9.75], [1.189, 8.236, 8.774], [6.489, 9.039, 10.013], [9.524, 5.767, 15.336], [3.749, 8.75, 10.851], [7.139, 3.821, 8.14], [2.923, 6.458, 11.39], [9.204, 5.132, 5.178], [1.523, 6.158, 10.658], [6.347, 9.361, 5.516], [3.873, 10.435, 5.918], [1.992, 5.102, 9.489], [8.023, 1.481, 9.393], [7.524, 7.031, 5.435], [5.117, 3.596, 11.664], [3.444, 1.009, 9.75], [2.306, 0.413, 6.06], [7.367, 3.346, 12.32], [7.704, 5.474, 5.772], [7.001, 9.549, 8.616], [0.225, 5.644, 5.566], [2.143, 3.384, 5.83], [7.676, 8.526, 5.996], [5.615, 3.677, 7.611], [6.231, 4.824, 5.366], [2.024, 1.841, 5.327], [4.814, 6.654, 9.5], [9.041, 2.073, 10.462], [0.423, 7.21, 5.11], [0.58, 5.734, 7.159], [1.295, 9.807, 5.394], [1.266, 4.502, 5.001], [0.193, 8.676, 5.834], [4.326, 7.287, 10.948], [6.513, 3.209, 10.898], [10.477, 2.81, 10.38], [5.356, 6.986, 12.122], [9.35, 8.676, 15.455], [10.444, 8.454, 16.643], [5.913, 3.637, 13.134], [9.359, 7.369, 21.926], [4.194, 2.259, 16.48], [7.609, 10.122, 23.699], [5.862, 8.833, 23.319], [4.086, 0.681, 20.094], [2.363, 4.849, 21.736], [2.348, 3.285, 17.973], [4.113, 2.439, 23.758], [9.747, 9.973, 14.62], [7.329, 1.798, 16.372], [2.476, 5.973, 18.087], [9.365, 3.59, 23.324], [0.61, 1.005, 22.225], [5.867, 4.841, 21.739], [0.615, 2.439, 23.752], [3.847, 4.765, 15.737], [7.716, 8.817, 19.303], [7.621, 0.749, 20.104], [9.36, 8.834, 23.318], [9.375, 9.923, 19.659], [4.106, 10.123, 23.693], [7.61, 7.681, 23.746], [2.349, 0.715, 18.155], [7.668, 3.513, 19.908], [4.16, 6.019, 20.091], [2.527, 8.479, 17.855], [7.611, 6.25, 22.219], [7.705, 2.054, 18.443], [5.583, 8.551, 17.786], [4.1, 8.668, 19.91], [5.867, 9.76, 19.655], [0.614, 3.497, 19.817], [2.315, 9.804, 19.582], [4.108, 7.683, 23.745], [4.111, 4.878, 23.691], [2.338, 4.634, 19.624], [0.564, 2.083, 18.337], [0.606, 10.124, 23.69], [4.109, 6.252, 22.219], [2.56, 3.223, 15.758], [7.477, 6.014, 20.021], [7.615, 2.437, 23.76], [4.111, 1.005, 22.231], [0.612, 4.88, 23.687], [4.089, 7.251, 18.455], [5.865, 10.092, 21.741], [2.362, 7.372, 21.921], [5.865, 3.587, 23.326], [2.364, 2.119, 21.937], [9.393, 0.699, 18.108], [5.86, 7.366, 21.929], [0.722, 6.015, 20.03], [2.358, 10.095, 21.735], [9.363, 4.844, 21.736], [2.364, 3.591, 23.322], [5.864, 2.116, 21.944], [4.086, 2.032, 18.5], [4.076, 3.496, 19.887], [9.362, 2.12, 21.94], [7.612, 1.002, 22.232], [9.407, 6.278, 18.324], [0.626, 0.734, 20.075], [5.646, 5.815, 17.888], [2.36, 8.835, 23.315], [4.628, 10.411, 15.051], [5.903, 4.655, 19.67], [0.61, 6.254, 22.214], [7.615, 4.878, 23.694], [9.355, 10.095, 21.739], [9.361, 4.717, 19.611], [0.73, 7.071, 17.991], [0.611, 7.684, 23.741], [9.346, 3.278, 18.048], [9.24, 1.984, 14.766], [5.828, 0.677, 18.252], [3.569, 6.384, 14.004], [7.846, 8.708, 16.108], [7.761, 6.543, 12.378], [5.509, 2.512, 14.227], [1.876, 10.176, 15.795], [7.474, 7.112, 17.817], [9.346, 7.255, 14.546], [4.926, 10.465, 10.716], [0.84, 2.111, 16.231], [5.926, 3.201, 18.206], [0.481, 8.718, 19.386], [8.087, 5.416, 16.002], [6.033, 4.984, 13.946], [5.83, 4.005, 16.161], [6.304, 10.285, 16.348]]}, "run_times": ["melt and quench of 2 cells with the learned potential PET-MAD, 64 runs (162 atoms): 2,029 to 4,530 s each on 4 vCPUs (AMD EPYC, Intel Xeon).", "r²SCAN relaxation, 128 runs (162 atoms): 105 to 1,453 s each on 16 vCPUs (AMD EPYC, Intel Xeon).", "HSE06 single point, 4 runs (162 atoms): 361 to 460 s each on 16 vCPUs (AMD EPYC)."]}